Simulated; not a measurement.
{"formula": "SrAu2O4", "space_group": "I4_1/a", "property": "point defect", "of": {"defect": "Au on Sr's site"}, "method": {"name": "HSE06 supercell at one k-point, with the atoms held where r²SCAN left them after a search in PBEsol, and corrected for its size", "program": "VASP 6.6.1, with our DFT code for the band gap and the permittivities, and pydefect 0.10.1 for the correction", "known_error": "This sort of defect wasn't checked systematically, but donors' levels deeper than 0.1 eV were 0.3 eV from measured ones on average, and anion vacancies' 0.5 eV."}, "notes": ["Charges from +3 to −1 were calculated, in a supercell of 70 atoms whose images lie 10.2 Å apart. There, at one mean-value k-point, away from Γ, VASP relaxed 17 defect structures with PBEsol, and then, with r²SCAN, the best at each charge that the defect held. A relaxation stops, often at its first step in the second functional, once it is predicted to gain under 4 meV more in the first or 8 meV in the second, and that gain is counted. One that runs out of steps may have up to 50 meV left. The size correction (after Kumagai and Oba) uses a static permittivity of 8.9 to 10.8 by axis.", "Where Au has a partly filled d or f shell, its levels are less sure, since its structures and spins come from semilocal functionals, and a hybrid too can misplace such a shell.", "Only the nearest neighbours are listed, so longer bonds may be left out.", "The remaining notes are on the crystal's structure and ground state.", "In our tests on compounds of Rh, Ir, Pd, Pt or Au with oxygen or a halogen, the gap in r²SCAN was typically 30 to 50% narrower than HSE06's, which may itself be too wide.", "With spin–orbit coupling a gap in r²SCAN is usually too narrow, so it needn't be nearer the real one than the gap without."], "caution": "Some of these results are doubtful; see the notes after them.", "structure": {"origin_choice": 2, "cell": {"a": 6.213, "c": 10.188}, "sites": [["Sr", "4a", 0, 0.25, 0.125], ["Au", "8d", 0, 0, 0.5], ["O", "16f", 0.151, 0.4692, 0.3268]], "relaxed_in": "r²SCAN", "starting_structure": "a measured one from the Crystallography Open Database"}, "values": {"host_band_gap_eV": 3.25, "stable_charges": [1, 0, -1], "transition_levels": [{"charges": "+1/0", "above_valence_band_eV": 0.63, "below_conduction_band_eV": 2.63}, {"charges": "0/-1", "above_valence_band_eV": 1.88, "below_conduction_band_eV": 1.38}]}, "ground_state": {"method": "r²SCAN", "program": "our DFT code", "energy_above_hull_meV_per_atom": 0, "magnetic_order": "none"}, "notes_on_the_results": {"notes": ["VASP then ran HSE06 on three of the defect's structures and on the perfect cell, with the atoms held. Those are the states that were stable in r²SCAN or might become so, with any other spin that lay lowest in PBEsol but that neither of the two could hold, and the hybrid hasn't tested any other charge. The valence-band top is the perfect cell's highest level, moved by r²SCAN's step from its k-point to the true top, and the gap of 3.3 eV is HSE06's by our DFT code. These values leave out spin–orbit coupling, which narrows the ground state's gap by 0.11 eV.", "As the Fermi level rises through the gap, the defect's charge goes from +1 to 0, then −1. (+1/0) lies 0.63 eV above the valence-band top and 2.63 eV below the conduction-band bottom. (0/−1) lies 1.88 eV above the valence-band top and 1.38 eV below the conduction-band bottom.", "Counting from the valence-band top, the study from r²SCAN's energies, in the same gap, has (+1/0) at 1.09 eV; (0/−1) at 2.00 eV.", "At a charge of +1, it has 8 O at 2.27 to 2.71 Å, where Sr had 8 O at 2.61 to 2.64 Å. At a charge of 0, with one unpaired electron and 54% of the atoms' spin on one Au, it has 8 O at 2.37 to 2.71 Å, where Sr had 8 O at 2.61 to 2.64 Å. At a charge of −1, it has 8 O at 2.54 to 2.68 Å, where Sr had 8 O at 2.61 to 2.64 Å.", "HSE06 often makes so wide a gap too narrow, by a few tenths of an eV or, in the widest, by over 2 eV, so levels may lie further from one edge or both than is given, and one just inside the true gap may be missed."]}, "run_times": {"this_property": ["Our DFT code, r²SCAN single point (14 atoms, 4×4×4 k-mesh): 8 s on 4 vCPUs (AMD EPYC).", "Our DFT code, HSE06 single point with band energies (14 atoms, 4×4×4 k-mesh, bands at 2 k-points): 44 s on 16 vCPUs (AMD EPYC).", "Our DFT code, r²SCAN single point with band energies (14 atoms, 5×5×5 k-mesh, bands at 4 k-points): 10 s on 4 vCPUs (AMD EPYC).", "Our DFT code, r²SCAN DFPT Γ-point phonons, permittivity and Born charges with their ground state (14 atoms, 75 k-points, further k-points of its own for the field's response): 20 s on 16 vCPUs (AMD EPYC).", "pydefect, finite-size charge corrections, 18 runs: 2 to 3 s each on 4 vCPUs, summing to 42 s.", "Its runs, timed or not, include those on the perfect crystal, and the semilocal search for the defect's structures."]}}